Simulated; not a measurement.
{"step": "Al(CH3)2Cl* → Al(CH3)2* + Cl*", "covered_by": "Cl*, 7 in the cell, or 7.5 a nm²", "face": "NiAl(110)", "about": "Part of a network of reactions for the thermal atomic layer deposition of NiAl on itself. The slab was cut from the crystal at rev-vdW-DF2's lattice (a = 2.881 Å), and is 6.2 Å thick, with its lowest 50% of atoms held and Al and Ni outermost. In rev-vdW-DF2 it had the lowest surface energy of 8 endings of 5 low-index faces that aren't polar, each in its smallest cell, at chemical potentials midway between those of the film's equilibria with its two neighbouring solids. In rev-vdW-DF2's tests of this slab with Cl, CO and an adatom, a finer k-mesh than the energies' moved an energy of adsorption by up to 0.02 eV (1.2%), a wider cell (where the site was the same) by 0.01 eV (1.1%), and more held layers by 0.04 eV (2.9%), where the percentages are of those energies' mean size.", "method": "Plane-wave PAW DFT in our DFT code. rev-vdW-DF2 made the structures and vibrations, from starts that learned potentials proposed, and r²SCAN+rVV10, optB88-vdW and RPBE are single points on those structures. optB88-vdW is close kin to rev-vdW-DF2, so their agreement shows little. RPBE has no dispersion, so it binds large fragments too weakly, to the slab and to each other. A star marks what is adsorbed. Energies are electronic, with no zero-point energy unless they say so. PET-MAD ran with D3 dispersion. The slab is Al32Ni32, with its lowest 32 atoms held, in a cell of 0.94 nm² by 25 Å, with a dipole correction. Its k-mesh is 2×2 shifted for structures and 3×3 for energies, which are extrapolated from a Gaussian smearing of 0.2 eV. Each energy had a search for lower electronic states. rev-vdW-DF2's also tested for a magnet, and the other methods have spin only where it found one. In a bond or a structure the slab's atoms are marked (s) and the layer's (l), and z is from the slab's highest atom under the layer alone. Atoms count as bonded within 1.22 times the sum of their covalent radii plus 0.1 Å, and hollows of different stacking aren't told apart. Wavenumbers are with the slab held still, so by the reduced mass the stretch of a bond to one of its atoms is too low, by up to about half where that atom is much the lighter. The layer is held still too, so the stretch of a heavy atom's bond to one of its light atoms can be several times too low. The layer's copies are spectators, and whatever the equation names is added to them. Every structure has that same count, which stay whole on the slab but are arranged anew, and its energy is taken against the layer alone, as its own search arranged it, which needn't be the lowest way. What is added can squeeze the spectators into the rest of a small cell, which can cost more than on a wide face at this coverage. Only a metal atom that is added, bare or in a complex, may bond to spectators, and not if one of its ligands is their like. Any other bond to one counts as another species, and so as another step. Whether such a layer would form, or last at a process's temperature, isn't tested here. Each reactant and product is at its lowest found, in a cell of its own with the whole layer. But Al(CH3)2Cl* was sought by landing the free molecule, so a lower form may lie behind a barrier. A path may pass through such a form, and the values still count from the given one.", "the_layer_alone_in_rev-vdW-DF2": {"copies_by_their_bonds": {"Cl to 2 Al and 1 Ni": 7}}, "search": "The learned potential PET-MAD began 36 scans and 80 guesses with the bonds half made, tried tops in 96 further arrangements of the spectators, and refined the lowest. DFT tried 2 of its lowest paths, and a lower one may exist. Moves between sites, of the spectators too, are taken to be faster than the step.", "known_errors": ["Against 15 barriers of small molecules on Ru, Rh, Ir and NiAl, derived from measurements (three are those of functionals that match molecular beams, one of them RPBE), the mean absolute error was 0.41 eV (46% of the mean size) in rev-vdW-DF2, 0.50 (55%) in r²SCAN+rVV10, 0.35 (39%) in optB88-vdW and 0.16 (18%) in RPBE. On average rev-vdW-DF2 put the 7 from the gas 0.56 eV (77%) too low, the 5 splittings on the surface 0.29 eV (31%) too low and the 3 recombinations 0.28 eV (22%) too high. In rev-vdW-DF2, 29 differences between them of over 0.2 eV (0.87 on average) were 58% off, and 86% had the right sign. So rev-vdW-DF2 missed our pass mark (0.2 eV and 25%, with differences under 50% off and 85% right in sign). RPBE met it. Trends between faces are barely tested. No measured case had a halogen, a precursor or a large ligand, or was on Mo or a silicide.", "In all 26 whole reactions that were checked against tabulated enthalpies (of metal halides, carbonyls and RuO₄), all four methods put the way from the gaseous precursor to the film too far uphill, by a mean 1.6 to 1.9 eV a molecule (47% to 57% of the mean size). Their spread doesn't show this error, and how it's shared among the steps is unknown.", "That check is of clean faces. Among spectators only two values were checked, water's binding among O on Ru and CO's barrier to burning among O on Rh (with 0.44 of a layer, against the measured 0.5), and the mean absolute error was 0.18 eV (20% of the mean size) in rev-vdW-DF2, 0.33 (37%) in r²SCAN+rVV10, 0.18 (21%) in optB88-vdW and 0.27 (30%) in RPBE. These are too few for a pass.", "A lower arrangement may exist. A fragment that is no step's reactant has seldom had such a start.", "Of 161 random states and tops on covered faces, a search twice as long from another seed found one lower by over 0.1 eV for 29 (18%), by 1.12 eV at most, and only a higher one for 25. It found one for 1 of the 2 that had none.", "In 14 random cases with no spin in the narrower cells, VASP's r²SCAN+rVV10 gave the saddles' heights over their two ends within 0.008 eV of this program's on average (1.0% of their mean size), and 0.04 eV at worst."], "outcome": "In DFT a rough band between a minimum of the reactants and one of the products showed no saddle above both, so the top is the highest minimum on it.", "top_above_the_reactants_eV": {"covered": {"rev-vdW-DF2": 0.86, "r²SCAN+rVV10": 0.91, "optB88-vdW": 0.93, "RPBE": 1.05, "range": "0.19 eV, 20% of their mean size (0.07 eV without RPBE)"}, "clean": {"rev-vdW-DF2": 0.21, "r²SCAN+rVV10": 0.13, "optB88-vdW": 0.27, "RPBE": 0.31}}, "top_above_the_free_molecule_eV": {"covered": {"rev-vdW-DF2": 0.62, "r²SCAN+rVV10": 0.55, "optB88-vdW": 0.61, "RPBE": 2.36, "range": "1.81 eV, 175% of their mean size (0.07 eV without RPBE)", "signs": "agree"}, "clean": {"rev-vdW-DF2": -0.95, "r²SCAN+rVV10": -1.15, "optB88-vdW": -0.95, "RPBE": 0.05}}, "rise_of_the_top_from_the_clean_face_eV": {"rev-vdW-DF2": 1.57, "r²SCAN+rVV10": 1.7, "optB88-vdW": 1.55, "RPBE": 2.31, "range": "0.76 eV, 43% of their mean size (0.15 eV without RPBE)", "signs": "agree"}, "rates": {"about": "By transition-state theory, at kT/h over the highest in free energy of the top and the two sides, with no tunnelling, diffusion or count of equivalent paths. Where two fragments meet, a constant is per site, and is to be multiplied by both coverages. The adsorbate's atoms vibrate harmonically on a rigid slab, with imaginary modes and those under 50 cm⁻¹ raised to that, which understates the entropy of what is loosely bound. They leave out the layer's own vibrations and the entropy of its arrangements. The products apart have no energy here, so no rise to them is counted.", "°C": [200, 300, 400], "forward": {"rev-vdW-DF2_zero_point_change_to_the_top_eV": -0.02, "rev-vdW-DF2_prefactor_over_the_top_at_300_°C_per_s": "1.9e+13", "log10_rate_constant_per_s": {"rev-vdW-DF2": [4.2, 5.9, 7.1], "r²SCAN+rVV10": [3.7, 5.4, 6.7], "optB88-vdW": [3.5, 5.3, 6.6], "RPBE": [2.2, 4.2, 5.6], "range": [2.0, 1.7, 1.5], "range_without_RPBE": [0.7, 0.6, 0.5]}}, "from_the_gas": {"about": "Of an ideal gas that is trapped at every collision, and then either leaves or takes this step, on 15 sites a nm². It assumes a free way to where the path begins, which may be a ready hole in the layer, so the real chance may be orders of magnitude lower.", "collisions_per_site_and_s_at_10_Pa": [8400.0, 7600.0, 7000.0], "log10_chance_per_collision_if_the_way_in_is_free": {"rev-vdW-DF2": [-12.9, -11.5, -10.4], "r²SCAN+rVV10": [-12.1, -10.8, -9.9], "optB88-vdW": [-12.7, -11.3, -10.3], "RPBE": [-31.4, -26.8, -23.5], "range": [19.3, 16.0, 13.6], "range_without_RPBE": [0.8, 0.7, 0.5]}}}, "in_rev-vdW-DF2": {"apart": {"Al(CH3)2Cl*": "Al to 1 Ni; Cl to 1 Al", "Cl*": "Cl to 2 Al and 1 Ni"}, "along_the_path": {"before": {"eV_against_the_top_on_the_structures_mesh": -0.86, "parting_Al1–Cl10_Å": 2.38, "bonded": "Al to 1 Ni; Cl to 1 Al"}, "top": {"eV_against_the_top_on_the_structures_mesh": 0.0, "parting_Al1–Cl10_Å": 3.38, "bonded": "Al to 2 Al and 1 Ni; Cl to 2 Al and 1 Ni"}, "after": {"eV_against_the_top_on_the_structures_mesh": 0.0, "parting_Al1–Cl10_Å": 3.38, "bonded": "Al to 2 Al and 1 Ni; Cl to 2 Al and 1 Ni"}}, "at_the_top": {"bonds_to_the_slab_Å": {"Al1–Ni(s)": [2.46], "Al1–Al(s)": [3.13, 3.17], "Cl10–Ni(s)": [2.34], "Cl10–Al(s)": [2.39, 2.84]}, "own_bonds_Å": {"Al1–C2": 1.98, "Al1–C6": 1.97}, "bader_charge_e": -0.08, "bader_charges_e": {"Al1": 2.01, "C2": -0.7, "C6": -0.7, "Cl10": -0.7}, "work_function_eV": {"the_layer_alone": 5.04, "with_it": 5.1}, "wavenumbers_cm-1": "64 78 107 131 143 152 172 186 197 221 230 256 550 569 578 638 641 715 1151 1163 1379 1386 1392 1408 2915 2923 2981 2986 3025 3093", "to_the_nearest_spectators_Å": ["H8–Cl(l) 2.61", "H5–Cl(l) 2.85", "Cl10–Cl(l) 3.08"], "structure_Å": "Al1 0.00 0.00 2.18; C2 1.03 1.47 3.01; H3 1.77 1.01 3.69; H4 0.34 2.05 3.64; H5 1.57 2.18 2.37; C6 -0.72 -1.04 3.69; H7 -1.14 -0.29 4.38; H8 -1.47 -1.82 3.53; H9 0.15 -1.50 4.19; Cl10 2.12 -2.60 1.80; Al(s) -1.13 1.83 -0.11; Al(s) 2.14 -0.49 -0.10; Ni(s) -0.29 -0.44 -0.22; Al(s) 0.54 -2.80 0.03; Ni(s) 3.03 -2.85 -0.34; Cl(l) -3.57 -1.87 1.98; Cl(l) 4.18 3.16 1.76; Cl(l) 3.68 0.06 1.66"}}, "notes": ["Al(CH3)2* is bonded to a spectator, which the reactant and the top weren't allowed to be. So the two sides aren't alike, and no energy or rate is taken from the products.", "In RPBE the reactant lies above the free molecule at this structure, so barriers and rates from that state mean little there."], "doubts": ["Some of these results are doubtful; see the notes after them."], "notes_on_the_results": {"doubts": ["In rev-vdW-DF2 4 of 6 starts of Al(CH3)2Cl* didn't stay as they were. The lowest of those bonded to a spectator, or changed or pushed off one, 0.72 eV below the given state, which may be short-lived."]}, "run_times": ["a search for a fragment's layers with the learned potential PET-MAD (80 atoms): 1,263 s on 16 vCPUs (AMD EPYC).", "anneals by molecular dynamics, and relaxations with a learned potential, and not DFT (71 atoms): 109 s on one shared H100.", "relaxations with a learned potential, and not DFT (71 atoms): 2 s on one shared H100.", "rev-vdW-DF2 relaxation of a slab in our DFT code, 4 runs (71 atoms): 41 to 51 s each on 16 vCPUs (AMD EPYC).", "rev-vdW-DF2 single point on a slab in our DFT code, with a search for lower electronic states, 4 runs (71 to 81 atoms): 23 to 424 s each on 16 vCPUs (AMD EPYC, Intel Xeon).", "a search for a fragment's poses with the learned potential PET-MAD (74 atoms): 633 s on 16 vCPUs (AMD EPYC).", "a search for a step's saddles with the learned potential PET-MAD, 2 runs (74 to 81 atoms): 718 to 1,372 s each on 16 vCPUs (AMD EPYC).", "a search for a fragment's poses among spectators with the learned potential PET-MAD (81 atoms): 435 s on 16 vCPUs (AMD EPYC).", "rev-vdW-DF2 search for a saddle and its ends in our DFT code, with the learned potential PET-MAD choosing the steps (81 atoms): 3,334 s on 16 vCPUs (Intel Xeon).", "r²SCAN+rVV10 single point on a slab in our DFT code, with a search for lower electronic states, 2 runs (71 to 81 atoms): 231 to 258 s each on 16 vCPUs (Intel Xeon).", "optB88-vdW single point on a slab in our DFT code, with a search for lower electronic states, 2 runs (71 to 81 atoms): 58 to 79 s each on 16 vCPUs (AMD EPYC, Intel Xeon).", "RPBE single point on a slab in our DFT code, with a search for lower electronic states, 2 runs (71 to 81 atoms): 24 to 40 s each on 16 vCPUs (AMD EPYC).", "rev-vdW-DF2 force constants of an adsorbate by finite differences in our DFT code, 2 runs (81 atoms): 415 to 614 s each on 16 vCPUs (AMD EPYC, Intel Xeon)."]}